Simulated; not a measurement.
{"formula": "Ca6Al2N", "space_group": "I4/mmm", "property": "relaxed structure and formation energy", "method": {"name": "r²SCAN", "program": "dft", "known_error": "On alloys and other crystals with few anions or none in our tests, it missed measured formation enthalpies by 0.05 eV per atom and volumes by 1.5% on average. Its competing phases and elements may have used any of our builds. Put on one zero, their energies agreed within 0.13 meV per atom in nine of ten, but about one magnetic run in fifty ended in another state."}, "notes": ["A learned potential took the relaxation's first steps, and DFT finished it. No distortion of lower symmetry was looked for, except any that an order of spins or orbitals brings, so the crystal may be unstable against one.", "The hull is built from a list of measured and predicted phases of these elements, in the same method. Most of those were relaxed by a learned potential and then loosely by DFT, which in a few left the potential's cell as it was.", "The states at the Fermi level are averaged over about 0.1 eV.", "A label such as Ca1 counts that element's sites, in the structure's order.", "The formation energy is relative to fcc Ca, fcc Al and N₂ molecules.", "Our list of phases has no other structure of this formula, so none was compared.", "r²SCAN can give a metal moments that are too large, or that the real one lacks, and can choose the wrong order."], "caution": "Some of these results are doubtful; see the notes after them.", "structure": {"cell": {"a": 6.997, "c": 10.059}, "sites": [["Ca", "4e", 0, 0, 0.2364], ["Ca", "8h", 0.2389, 0.2389, 0], ["Al", "4d", 0, 0.5, 0.25], ["N", "2a", 0, 0, 0]], "relaxed_in": "r²SCAN", "before_relaxation": {"source": "a calculated one from the Alexandria database", "space_group": "I4/mmm", "cell": {"a": 7.072, "c": 9.911}, "sites": [["Ca", "4e", 0, 0, 0.2399], ["Ca", "8h", 0.2385, 0.2385, 0], ["Al", "4d", 0, 0.5, 0.25], ["N", "2a", 0, 0, 0]]}}, "values": {"formation_energy_eV_per_atom": -0.442, "energy_above_hull_meV_per_atom": 6, "cohesive_energy_eV_per_atom": 3.16, "band_gap_eV": 0.0, "states_at_fermi_level_per_eV_per_atom": 0.69, "unenhanced_sommerfeld_coefficient_mJ_per_K2_per_mol_of_atoms": 1.62, "density_g_per_cm3": 2.08, "volume_Å3_per_atom": 27.36, "magnetic_order": "ferromagnetic", "kind_of_order_is_decided_in_this_method": false, "net_moment_μB_per_formula_unit": 1.66, "dimensions_of_bonding": 3, "is_polar": false, "nearest_neighbours_Å": {"Ca–N": 2.36, "Ca–Al": 3.5}, "neighbours": {"Ca1": "1 N at 2.38 Å, 4 Ca at 3.35 Å and 4 Al at 3.50 Å", "Ca2": "1 N at 2.36 Å, 4 Ca (2 at 3.34 and 2 at 3.35 Å) and 4 Al at 3.53 Å", "Al": "12 Ca (4 at 3.50 and 8 at 3.53 Å) [cuboctahedron]", "N": "6 Ca (4 at 2.36 and 2 at 2.38 Å) [NCa₆ octahedron]"}, "lowest_mixture_of_other_formulas": [{"formula": "Ca8Al3", "space_group": "P-1", "share_of_atoms": 0.71, "formation_energy_eV_per_atom": -0.185, "structure_is_from": "the Materials Project"}, {"formula": "Ca2N", "space_group": "R-3m", "share_of_atoms": 0.161, "formation_energy_eV_per_atom": -0.897, "structure_is_from": "the Materials Project"}, {"formula": "Ca3Al2N4", "space_group": "P2_12_12_1", "share_of_atoms": 0.129, "formation_energy_eV_per_atom": -1.339, "structure_is_from": "the Materials Project"}], "energy_above_that_mixture_meV_per_atom": 6}, "notes_on_the_results": {"notes": ["A rougher run with slight opposed spins ended close enough in energy to parallel spins that those may not be the lowest, so the kind of order isn't decided.", "The relaxed crystal is itself among the listed phases, one from Alexandria."]}, "run_times": {"relaxation_and_ground_state": ["The learned potential PET-MAD, first guess at the structure, which DFT may not use (9 atoms): 10 s on 4 vCPUs (Intel Xeon).", "r²SCAN single point, 9 runs: from 6 s (9 atoms, 5×5×5 k-mesh, light settings) to 30 s (18 atoms, 64 k-points, spin-polarised, light settings) on 4 vCPUs (AMD EPYC), summing to 2.3 min.", "r²SCAN single point, 4 runs (spin-polarised, light settings): from 10 s (18 atoms, 64 k-points) to 22 s (36 atoms, 32 k-points) on 16 vCPUs (AMD EPYC), summing to 56 s.", "r²SCAN relaxation, 7 runs (9 atoms): from 7 s (200 k-points, 5 steps) to 21 s (7×7×7 k-mesh, spin-polarised, 4 steps) on 16 vCPUs (AMD EPYC), summing to 95 s.", "r²SCAN single point with band energies (9 atoms, 7×7×7 k-mesh, bands at 106 k-points, spin-polarised): 23 s on 16 vCPUs (AMD EPYC).", "Together these used 56 vCPU-minutes."]}}